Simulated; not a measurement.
{"formula": "LiAcTh2N4", "space_group": "Cmcm", "property": "refractive index and optical absorption", "method": {"name": "r²SCAN by independent particles, moved to HSE06's gap, without excitons, local fields, phonons or spin–orbit coupling", "program": "dft", "known_error": "In our tests on 54 crystals with direct gaps over 1.2 eV, it missed the refractive index measured below the gap by 3% on average, while Abbe numbers were about a quarter too high, and absorption near the edge was often only half the measured."}, "notes": ["The onsets share the error of HSE06's gap. In our tests on 150 semiconductors to which it gave 1 to 4 eV, HSE06 missed the measured gap by 0.3 eV on average, and was up to about 1 eV too narrow in ionic ones.", "Coordinates of k are in the reciprocal axes of the conventional cell.", "The remaining notes are on the crystal's structure and ground state.", "With spin–orbit coupling a gap in r²SCAN is usually too narrow, so it needn't be nearer the real one than the gap without."], "caution": "Some of these results are doubtful; see the notes after them.", "structure": {"cell": {"a": 3.69, "b": 11.975, "c": 11.966}, "sites": [["Li", "4c", 0, 0.1666, 0.25], ["Ac", "4c", 0, 0.8982, 0.25], ["Th", "8f", 0, 0.3673, 0.5599], ["N", "4a", 0, 0, 0], ["N", "4c", 0, 0.5548, 0.25], ["N", "8f", 0, 0.2594, 0.1117]], "relaxed_in": "r²SCAN", "starting_structure": "a calculated one from the Alexandria database"}, "values": {"refractive_index_at_long_wavelengths": 2.62, "electronic_permittivity": 6.87, "refractive_index_at_589_nm": 2.87, "refractive_index_at_589_nm_by_polarisation": {"along a": 3.04, "along b": 2.89, "along c": 2.68}, "birefringence_at_long_wavelengths": 0.144, "birefringence_at_589_nm": 0.357, "abbe_number": null, "onset_of_direct_absorption_at_1_per_μm_eV": 2.13, "onset_above_band_gap_eV": 0.65, "onset_of_direct_absorption_at_10_per_μm_eV": 3.38, "direct_absorption_at_589_nm_per_μm": 0.78, "efficiency_of_an_ideal_solar_cell_0.5_μm_thick_by_direct_absorption_percent": 12.8}, "ground_state": {"method": "r²SCAN", "program": "dft", "energy_above_hull_meV_per_atom": 0, "magnetic_order": "none"}, "notes_on_the_results": {"notes": ["Every transition is moved up by 0.62 eV, which makes the least direct gap 1.79 eV, as in HSE06. The band gap in HSE06 is 1.49 eV, and without phonons nothing is absorbed between the two.", "The transition across r²SCAN's least direct gap, at the zone-boundary point k = (0, 1, 0), is weak: its Kane energy 2|p|²/m is 0.01 eV, as a mean over polarisations (0.00 along a, 0.00 along b and 0.03 along c). The first transition at that point whose mean Kane energy is 1 eV or more lies 1.26 eV higher.", "Direct absorption that is under 1 per μm, but can still matter in a thick piece, begins at the least direct gap of 1.79 eV.", "Some polarisation reaches 1 per μm at 2.07 eV, and at 2.49 eV all of them do, a spread of 0.42 eV. By axis, it is first reached at 2.07 eV along a, 2.25 eV along b and 2.49 eV along c.", "Up to 9 eV, the mean ε₂, smoothed by 0.1 eV, has peaks of 9.1 at 5.0 eV and 8.1 at 6.4 eV.", "Light of 589 nm lies above the direct gap, so the index there is the real part of a complex one, which we haven't tested and which can change fast with the wavelength. The mean index rises by 0.1255 from 656 to 486 nm, for an Abbe number of 14.9, which doesn't count, since the crystal absorbs at or near those wavelengths.", "Sunlight (AM1.5G) offers 29.4 mA/cm² above the band gap of 1.49 eV, of which a film 500 nm thick on a mirror, with no reflection at its front, absorbs 11.9 by direct transitions. With only the radiative loss of a perfect absorber with that gap, a film's efficiency would be 12.8%. With so indirect a gap a real film also absorbs with a phonon's help, as silicon does, and could be far more efficient.", "Spin–orbit coupling, which is left out, narrows the least direct gap by 0.29 eV, and may move the onsets by as much. The absorption at 589 nm could then be much stronger. A solar cell's efficiency could be far from this one.", "The remaining notes are on the crystal's structure and ground state.", "At its size, the gap in r²SCAN is typically 20 to 40% too narrow, by our tests, and can be under half the real one."]}, "run_times": {"this_property": ["HSE06 single point with band energies (16 atoms, 96 k-points, bands at 1 k-point): 23 s on 32 vCPUs (AMD EPYC).", "r²SCAN single point with independent-particle optics, 2 runs (16 atoms, 180 k-points): 93 s (1 k-point for the optics, 94 empty bands) and 37 min (126 empty bands, k·p interpolation between the k-points) on 4 vCPUs (Intel Xeon).", "Together these used 2.8 vCPU-hours."]}}